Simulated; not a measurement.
{"formula": "Na4AuTl", "space_group": "Fmmm", "property": "relaxed structure and formation energy", "method": {"name": "r²SCAN", "program": "our DFT code", "known_error": "On alloys and other crystals with few anions or none in our tests, it missed measured formation enthalpies by 0.05 eV per atom and volumes by 1.5% on average. Its competing phases and elements may have used one too. Put on one zero, their energies agreed within 0.13 meV per atom in nine of ten, but about one magnetic run in fifty ended in another state."}, "notes": ["A learned potential took the relaxation's first steps, and DFT finished it. No distortion of lower symmetry was looked for, except any that an order of spins or orbitals brings, so the crystal may be unstable against one.", "The values with spin–orbit coupling rest on a further run, with no atom moved. All the others leave it out. In our tests on six compounds, our DFT code and VASP differed by 0.01 eV per atom on average in the coupling's effect on the formation energy.", "The hull is built from a list of measured and predicted phases of these elements, in the same method. Most of those were relaxed by a learned potential and then loosely by DFT, which in a few left the potential's cell as it was.", "In our tests the cohesive energies of 22 transition metals missed by 0.4 eV per atom on average, and a compound carries its elements' errors in proportion.", "Without spin–orbit coupling, which lowers free atoms of Tl, Pb, Bi and Po, the cohesive energy is too high.", "The states at the Fermi level are averaged over about 0.1 eV.", "A label such as Na1 counts that element's sites, in the structure's order.", "The formation energy is relative to bcc Na, fcc Au and hcp Tl.", "Our list of phases has no other structure of this formula, so none was compared."], "values": {"formation_energy_eV_per_atom": -0.212, "energy_above_hull_meV_per_atom": 1, "cohesive_energy_eV_per_atom": 1.85, "band_gap_eV": 0.0, "states_at_fermi_level_per_eV_per_atom": 0.3, "unenhanced_sommerfeld_coefficient_mJ_per_K2_per_mol_of_atoms": 0.7, "density_g_per_cm3": 5.19, "volume_Å3_per_atom": 26.28, "magnetic_order": "none", "formation_energy_with_spin_orbit_eV_per_atom": -0.225, "band_gap_with_spin_orbit_eV": 0.0, "states_at_fermi_level_with_spin_orbit_per_eV_per_atom": 0.28, "dimensions_of_bonding": 3, "is_polar": false, "nearest_neighbours_Å": {"Au–Au": 2.74, "Na–Au": 3.01, "Tl–Tl": 3.06, "Na–Na": 3.19}, "neighbours": {"Na1": "5 Na (2 at 3.21, 2 at 3.23 and 1 at 3.24 Å) and 6 Tl (4 at 3.53 and 2 at 3.65 Å)", "Na2": "4 Au at 3.01 Å, 1 Tl at 3.25 Å and 8 Na (2 at 3.45, 4 at 3.56 and 2 at 3.64 Å)", "Na3": "2 Au at 3.06 Å, 7 Na at 3.19 to 3.64 Å and 3 Tl (2 at 3.62 and 1 at 3.69 Å)", "Au": "2 Au at 2.74 Å and 8 Na (4 at 3.01 and 4 at 3.06 Å)", "Tl": "1 Tl at 3.06 Å and 13 Na at 3.25 to 3.69 Å"}, "lowest_mixture_of_other_formulas": [{"formula": "Na2Au", "space_group": "I4/mcm", "share_of_atoms": 0.5, "formation_energy_eV_per_atom": -0.284, "structure_is_from": "the Materials Project"}, {"formula": "Na2Tl", "space_group": "C222_1", "share_of_atoms": 0.5, "formation_energy_eV_per_atom": -0.142, "structure_is_from": "the Materials Project"}], "energy_above_that_mixture_meV_per_atom": 1}, "structure": {"cell": {"a": 5.485, "b": 9.877, "c": 23.288}, "sites": [["Na", "8h", 0, 0.164, 0], ["Na", "8i", 0, 0, 0.2949], ["Na", "16m", 0, 0.1676, 0.138], ["Au", "8f", 0.25, 0.25, 0.25], ["Tl", "8i", 0, 0, 0.4343]], "relaxed_in": "r²SCAN", "before_relaxation": {"source": "a calculated one from the Materials Project", "space_group": "Fmmm", "cell": {"a": 5.537, "b": 10.099, "c": 23.799}, "sites": [["Na", "8h", 0, 0.1638, 0], ["Na", "8i", 0, 0, 0.2945], ["Na", "16m", 0, 0.167, 0.1377], ["Au", "8f", 0.25, 0.25, 0.25], ["Tl", "8i", 0, 0, 0.4337]]}}, "notes_on_the_results": {"notes": ["The relaxed crystal is itself among the listed phases, one from the Materials Project, and the Materials Project or the COD lists a sample in its space group.", "No moments survive from a start with parallel spins.", "Its electrons could fill whole bands, but these overlap the next by at least 1.87 eV."]}, "run_times": {"relaxation_and_ground_state": ["Our DFT code, r²SCAN single point, 3 runs (12 atoms): from 16 s (120 k-points, light settings) to 25 s (120 k-points, spin-polarised, light settings) on 4 vCPUs (AMD EPYC), summing to 58 s.", "Our DFT code, r²SCAN single point (12 atoms, 320 k-points): 10 s on 16 vCPUs (AMD EPYC).", "Our DFT code, r²SCAN relaxation (12 atoms, 160 k-points, 4 steps): 13 s on 16 vCPUs (AMD EPYC).", "Our DFT code, r²SCAN single point with band energies (12 atoms, 160 k-points, bands at 147 k-points): 16 s on 16 vCPUs (AMD EPYC).", "Our DFT code, r²SCAN single point with density of states (12 atoms, 81 k-points, 648-point k-mesh for the density of states): 10 s on 16 vCPUs (AMD EPYC).", "Our DFT code, r²SCAN+SOC single point with density of states (12 atoms, 81 k-points, 648-point k-mesh for the density of states): 27 s on 16 vCPUs (AMD EPYC).", "Together these used 24 vCPU-minutes."]}}